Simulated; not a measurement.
{"formula": "Sr5(AsO4)3F", "space_group": "P6_3/m", "property": "infrared spectrum", "method": {"name": "r²SCAN, from the harmonic vibrations at Γ and the Born charges", "program": "dft", "known_error": "In our tests of r²SCAN on 200 measured infrared and Raman lines of 41 crystals, half of the frequencies were within 1.6% and nine in ten within 7%, soft ones worst, but no intensity was compared with a measurement."}, "notes": ["By symmetry, the optical modes are 12Ag + 8E1g + 13E2g, seen in Raman spectra alone; 8Au + 12E1u, seen in infrared spectra alone; and 9Bg + 12Bu + 8E2u, seen in neither.", "Only a few kinds of bond are examined in naming a mode's motion, so it may also stretch others.", "The lines are at their harmonic, transverse frequencies. Stability away from Γ wasn't calculated. Intensities are areas, averaged over directions and for a mole of the formula as it's written. A relative one has the largest as 100, and is null where symmetry forbids the line. Brackets give the direction of the field that is absorbed. Only the main shares of the kinetic energy are given.", "The remaining notes are on the crystal's structure and ground state.", "The gap in r²SCAN is typically 20 to 30% too narrow, by our tests."], "structure": {"cell": {"a": 10, "c": 7.423}, "sites": [["Sr", "4f", "1/3", "2/3", 0.0008], ["Sr", "6h", 0.0104, 0.25, 0.25], ["As", "6h", 0.3997, 0.3684, 0.25], ["O", "6h", 0.1624, 0.6776, 0.25], ["O", "6h", 0.5299, 0.1251, 0.25], ["O", "12i", 0.0914, 0.3433, 0.5675], ["F", "2a", 0, 0, 0.25]], "relaxed_in": "r²SCAN", "starting_structure": "a measured one from the Crystallography Open Database"}, "values": {"infrared_active_lines": 20, "strongest_line_cm-1": 809, "its_intensity_km_per_mol": 2562, "total_intensity_km_per_mol": 9480, "highest_polar_longitudinal_frequency_cm-1": 877, "lines": [{"frequency_cm-1": 29, "symmetry": "E1g", "relative_intensity": null, "raman_active": true, "kinetic_energy": "O 47%, Sr 43%"}, {"frequency_cm-1": 59, "symmetry": "Bg", "relative_intensity": null, "raman_active": false, "kinetic_energy": "O 62%, Sr 24%", "motion": "turns AsO₄ groups"}, {"frequency_cm-1": 71, "symmetry": "E1u (⊥ c)", "relative_intensity": 4, "raman_active": false, "kinetic_energy": "Sr 56%, O 26%"}, {"frequency_cm-1": 71, "symmetry": "E2g", "relative_intensity": null, "raman_active": true, "kinetic_energy": "Sr 67%, O 22%"}, {"frequency_cm-1": 74, "symmetry": "Au (∥ c)", "relative_intensity": 2, "raman_active": false, "kinetic_energy": "F 50%, O 45%"}, {"frequency_cm-1": 82, "symmetry": "E2u", "relative_intensity": null, "raman_active": false, "kinetic_energy": "Sr 60%, O 31%"}, {"frequency_cm-1": 87, "symmetry": "E1g", "relative_intensity": null, "raman_active": true, "kinetic_energy": "Sr 66%, O 18%, As 16%"}, {"frequency_cm-1": 89, "symmetry": "E2g", "relative_intensity": null, "raman_active": true, "kinetic_energy": "Sr 60%, As 23%, O 15%"}, {"frequency_cm-1": 98, "symmetry": "E2u", "relative_intensity": null, "raman_active": false, "kinetic_energy": "Sr 65%, As 22%"}, {"frequency_cm-1": 104, "symmetry": "Ag", "relative_intensity": null, "raman_active": true, "kinetic_energy": "Sr 60%, As 25%, O 16%"}, {"frequency_cm-1": 105, "symmetry": "Bg", "relative_intensity": null, "raman_active": false, "kinetic_energy": "Sr 55%, As 21%, O 19%"}, {"frequency_cm-1": 108, "symmetry": "Bu", "relative_intensity": null, "raman_active": false, "kinetic_energy": "Sr 39%, As 34%, O 27%", "motion": "shifts AsO₄ groups"}, {"frequency_cm-1": 119, "symmetry": "Au (∥ c)", "relative_intensity": 1, "raman_active": false, "kinetic_energy": "Sr 69%, O 24%"}, {"frequency_cm-1": 122, "symmetry": "Au (∥ c)", "relative_intensity": 0, "raman_active": false, "kinetic_energy": "F 42%, O 35%, Sr 22%"}, {"frequency_cm-1": 123, "symmetry": "E2g", "relative_intensity": null, "raman_active": true, "kinetic_energy": "O 37%, Sr 33%, As 30%", "motion": "shifts AsO₄ groups"}, {"frequency_cm-1": 126, "symmetry": "Ag", "relative_intensity": null, "raman_active": true, "kinetic_energy": "Sr 39%, As 31%, O 30%", "motion": "shifts AsO₄ groups"}, {"frequency_cm-1": 126, "symmetry": "Bg", "relative_intensity": null, "raman_active": false, "kinetic_energy": "Sr 53%, F 36%"}, {"frequency_cm-1": 129, "symmetry": "Bu", "relative_intensity": null, "raman_active": false, "kinetic_energy": "Sr 64%, As 21%, O 15%"}, {"frequency_cm-1": 134, "symmetry": "E1g", "relative_intensity": null, "raman_active": true, "kinetic_energy": "O 54%, Sr 42%"}, {"frequency_cm-1": 138, "symmetry": "E1u (⊥ c)", "relative_intensity": 10, "raman_active": false, "kinetic_energy": "Sr 63%, O 19%, As 18%"}, {"frequency_cm-1": 145, "symmetry": "Bu", "relative_intensity": null, "raman_active": false, "kinetic_energy": "Sr 66%, O 24%"}, {"frequency_cm-1": 147, "symmetry": "Ag", "relative_intensity": null, "raman_active": true, "kinetic_energy": "As 42%, O 31%, Sr 27%", "motion": "shifts AsO₄ groups"}, {"frequency_cm-1": 148, "symmetry": "E1u (⊥ c)", "relative_intensity": 26, "raman_active": false, "kinetic_energy": "Sr 69%, O 19%"}, {"frequency_cm-1": 153, "symmetry": "E2g", "relative_intensity": null, "raman_active": true, "kinetic_energy": "Sr 51%, As 27%, O 21%"}, {"frequency_cm-1": 159, "symmetry": "E2u", "relative_intensity": null, "raman_active": false, "kinetic_energy": "O 61%, Sr 32%"}, {"frequency_cm-1": 164, "symmetry": "Ag", "relative_intensity": null, "raman_active": true, "kinetic_energy": "Sr 89%"}, {"frequency_cm-1": 165, "symmetry": "Bg", "relative_intensity": null, "raman_active": false, "kinetic_energy": "As 34%, O 32%, F 20%"}, {"frequency_cm-1": 167, "symmetry": "E1g", "relative_intensity": null, "raman_active": true, "kinetic_energy": "Sr 40%, O 33%, As 27%"}, {"frequency_cm-1": 173, "symmetry": "E1u (⊥ c)", "relative_intensity": 8, "raman_active": false, "kinetic_energy": "O 37%, As 33%, Sr 29%", "motion": "shifts AsO₄ groups"}, {"frequency_cm-1": 173, "symmetry": "Bu", "relative_intensity": null, "raman_active": false, "kinetic_energy": "O 53%, As 36%", "motion": "shifts AsO₄ groups"}, {"frequency_cm-1": 175, "symmetry": "E2g", "relative_intensity": null, "raman_active": true, "kinetic_energy": "Sr 51%, O 37%"}, {"frequency_cm-1": 178, "symmetry": "E2u", "relative_intensity": null, "raman_active": false, "kinetic_energy": "O 46%, Sr 34%, As 20%"}, {"frequency_cm-1": 183, "symmetry": "Au (∥ c)", "relative_intensity": 19, "raman_active": false, "kinetic_energy": "Sr 47%, As 30%, O 23%"}, {"frequency_cm-1": 189, "symmetry": "Bu", "relative_intensity": null, "raman_active": false, "kinetic_energy": "O 57%, Sr 28%"}, {"frequency_cm-1": 195, "symmetry": "E2g", "relative_intensity": null, "raman_active": true, "kinetic_energy": "O 56%, Sr 27%, As 16%"}, {"frequency_cm-1": 197, "symmetry": "Ag", "relative_intensity": null, "raman_active": true, "kinetic_energy": "O 90%", "motion": "turns AsO₄ groups"}, {"frequency_cm-1": 200, "symmetry": "Bg", "relative_intensity": null, "raman_active": false, "kinetic_energy": "Sr 38%, F 27%, O 25%"}, {"frequency_cm-1": 204, "symmetry": "Ag", "relative_intensity": null, "raman_active": true, "kinetic_energy": "Sr 72%, O 17%"}, {"frequency_cm-1": 208, "symmetry": "Bu", "relative_intensity": null, "raman_active": false, "kinetic_energy": "Sr 86%"}, {"frequency_cm-1": 213, "symmetry": "E1u (⊥ c)", "relative_intensity": 4, "raman_active": false, "kinetic_energy": "O 68%, Sr 25%", "motion": "turns AsO₄ groups"}, {"frequency_cm-1": 232, "symmetry": "E2u", "relative_intensity": null, "raman_active": false, "kinetic_energy": "O 90%", "motion": "turns AsO₄ groups"}, {"frequency_cm-1": 234, "symmetry": "Bg", "relative_intensity": null, "raman_active": false, "kinetic_energy": "O 88%", "motion": "turns AsO₄ groups"}, {"frequency_cm-1": 239, "symmetry": "E1g", "relative_intensity": null, "raman_active": true, "kinetic_energy": "O 88%", "motion": "turns AsO₄ groups"}, {"frequency_cm-1": 245, "symmetry": "Au (∥ c)", "relative_intensity": 1, "raman_active": false, "kinetic_energy": "O 94%", "motion": "turns AsO₄ groups"}, {"frequency_cm-1": 271, "symmetry": "E2g", "relative_intensity": null, "raman_active": true, "kinetic_energy": "F 87%"}, {"frequency_cm-1": 276, "symmetry": "E1u (⊥ c)", "relative_intensity": 20, "raman_active": false, "kinetic_energy": "F 85%"}, {"frequency_cm-1": 331, "symmetry": "Bg", "relative_intensity": null, "raman_active": false, "kinetic_energy": "O 97%", "motion": "bends AsO₄ groups"}, {"frequency_cm-1": 335, "symmetry": "E1g", "relative_intensity": null, "raman_active": true, "kinetic_energy": "O 98%", "motion": "bends AsO₄ groups"}, {"frequency_cm-1": 337, "symmetry": "E2u", "relative_intensity": null, "raman_active": false, "kinetic_energy": "O 97%", "motion": "bends AsO₄ groups"}, {"frequency_cm-1": 352, "symmetry": "Ag", "relative_intensity": null, "raman_active": true, "kinetic_energy": "O 93%", "motion": "bends AsO₄ groups"}, {"frequency_cm-1": 354, "symmetry": "E2g", "relative_intensity": null, "raman_active": true, "kinetic_energy": "O 98%", "motion": "bends AsO₄ groups"}, {"frequency_cm-1": 370, "symmetry": "E1u (⊥ c)", "relative_intensity": 2, "raman_active": false, "kinetic_energy": "O 95%", "motion": "bends AsO₄ groups"}, {"frequency_cm-1": 374, "symmetry": "Bu", "relative_intensity": null, "raman_active": false, "kinetic_energy": "O 85%", "motion": "bends AsO₄ groups"}, {"frequency_cm-1": 377, "symmetry": "Au (∥ c)", "relative_intensity": 13, "raman_active": false, "kinetic_energy": "O 87%", "motion": "bends AsO₄ groups"}, {"frequency_cm-1": 388, "symmetry": "Au (∥ c)", "relative_intensity": 24, "raman_active": false, "kinetic_energy": "O 90%", "motion": "bends AsO₄ groups"}, {"frequency_cm-1": 389, "symmetry": "E1u (⊥ c)", "relative_intensity": 26, "raman_active": false, "kinetic_energy": "O 70%, As 25%", "motion": "bends AsO₄ groups"}, {"frequency_cm-1": 390, "symmetry": "E2u", "relative_intensity": null, "raman_active": false, "kinetic_energy": "O 82%, As 17%", "motion": "bends AsO₄ groups"}, {"frequency_cm-1": 391, "symmetry": "E2g", "relative_intensity": null, "raman_active": true, "kinetic_energy": "O 70%, As 28%", "motion": "bends AsO₄ groups"}, {"frequency_cm-1": 406, "symmetry": "Bu", "relative_intensity": null, "raman_active": false, "kinetic_energy": "O 82%, As 17%", "motion": "bends AsO₄ groups"}, {"frequency_cm-1": 417, "symmetry": "Ag", "relative_intensity": null, "raman_active": true, "kinetic_energy": "O 77%, As 19%", "motion": "bends AsO₄ groups"}, {"frequency_cm-1": 420, "symmetry": "E1g", "relative_intensity": null, "raman_active": true, "kinetic_energy": "O 82%, As 18%", "motion": "bends AsO₄ groups"}, {"frequency_cm-1": 425, "symmetry": "E1u (⊥ c)", "relative_intensity": 26, "raman_active": false, "kinetic_energy": "O 80%, As 18%", "motion": "bends AsO₄ groups"}, {"frequency_cm-1": 434, "symmetry": "Ag", "relative_intensity": null, "raman_active": true, "kinetic_energy": "O 80%, As 19%", "motion": "bends AsO₄ groups"}, {"frequency_cm-1": 448, "symmetry": "Bu", "relative_intensity": null, "raman_active": false, "kinetic_energy": "O 87%", "motion": "bends AsO₄ groups"}, {"frequency_cm-1": 449, "symmetry": "Bg", "relative_intensity": null, "raman_active": false, "kinetic_energy": "O 87%", "motion": "bends AsO₄ groups"}, {"frequency_cm-1": 450, "symmetry": "E2g", "relative_intensity": null, "raman_active": true, "kinetic_energy": "O 82%, As 16%", "motion": "bends AsO₄ groups"}, {"frequency_cm-1": 809, "symmetry": "E1u (⊥ c)", "relative_intensity": 100, "raman_active": false, "kinetic_energy": "O 83%, As 17%", "motion": "stretches As–O antisymmetrically"}, {"frequency_cm-1": 811, "symmetry": "Bu", "relative_intensity": null, "raman_active": false, "kinetic_energy": "O 88%", "motion": "stretches As–O"}, {"frequency_cm-1": 811, "symmetry": "Au (∥ c)", "relative_intensity": 64, "raman_active": false, "kinetic_energy": "O 81%, As 19%", "motion": "stretches As–O antisymmetrically"}, {"frequency_cm-1": 811, "symmetry": "E2g", "relative_intensity": null, "raman_active": true, "kinetic_energy": "O 83%, As 17%", "motion": "stretches As–O antisymmetrically"}, {"frequency_cm-1": 814, "symmetry": "Ag", "relative_intensity": null, "raman_active": true, "kinetic_energy": "O 86%", "motion": "stretches As–O"}, {"frequency_cm-1": 816, "symmetry": "E1g", "relative_intensity": null, "raman_active": true, "kinetic_energy": "O 80%, As 20%", "motion": "stretches As–O antisymmetrically"}, {"frequency_cm-1": 820, "symmetry": "E2g", "relative_intensity": null, "raman_active": true, "kinetic_energy": "O 85%", "motion": "stretches As–O"}, {"frequency_cm-1": 822, "symmetry": "E2u", "relative_intensity": null, "raman_active": false, "kinetic_energy": "O 80%, As 20%", "motion": "stretches As–O antisymmetrically"}, {"frequency_cm-1": 829, "symmetry": "E1u (⊥ c)", "relative_intensity": 9, "raman_active": false, "kinetic_energy": "O 96%", "motion": "stretches As–O"}, {"frequency_cm-1": 832, "symmetry": "Ag", "relative_intensity": null, "raman_active": true, "kinetic_energy": "O 91%", "motion": "stretches As–O"}, {"frequency_cm-1": 832, "symmetry": "Bg", "relative_intensity": null, "raman_active": false, "kinetic_energy": "O 79%, As 21%", "motion": "stretches As–O antisymmetrically"}, {"frequency_cm-1": 836, "symmetry": "Bu", "relative_intensity": null, "raman_active": false, "kinetic_energy": "O 93%", "motion": "stretches As–O"}, {"frequency_cm-1": 837, "symmetry": "E2g", "relative_intensity": null, "raman_active": true, "kinetic_energy": "O 92%", "motion": "stretches As–O"}, {"frequency_cm-1": 845, "symmetry": "Ag", "relative_intensity": null, "raman_active": true, "kinetic_energy": "O 82%, As 17%", "motion": "stretches As–O antisymmetrically"}, {"frequency_cm-1": 849, "symmetry": "E1u (⊥ c)", "relative_intensity": 12, "raman_active": false, "kinetic_energy": "O 80%, As 20%", "motion": "stretches As–O antisymmetrically"}, {"frequency_cm-1": 876, "symmetry": "Bu", "relative_intensity": null, "raman_active": false, "kinetic_energy": "O 79%, As 21%", "motion": "stretches As–O antisymmetrically"}]}, "ground_state": {"method": "r²SCAN", "program": "dft", "energy_above_hull_meV_per_atom": 0, "magnetic_order": "none"}, "notes_on_the_results": {"notes": ["The Born charges, as means over directions and each element's atoms, are 2.50 for Sr, 3.17 for As, −1.72 for O and −1.31 for F. A line's dipole needn't follow from the mean Born charges, since their principal values run from −2.57 to −1.30 for O and from −1.60 to −0.74 for F."]}, "run_times": {"this_property": ["r²SCAN DFPT Γ-point phonons, permittivity and Born charges with their ground state (42 atoms, 3×3×3 k-mesh, further k-points of its own for the field's response): 2.4 min on 16 vCPUs (AMD EPYC)."]}}